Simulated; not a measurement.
{"about": "The threshold displacement energy is the least kinetic energy that one atom of a crystal has to be given for a defect to be left behind. It decides which ions and electrons damage the crystal in plasma etching, ion implantation and electron microscopy, and it depends strongly on the direction of the kick.", "case": "O, bonded to 6 Mg, in MgO (rock salt structure), kicked in one direction (about 3° off [1 0 0], 3° from pointing at a bonded neighbour)", "series": ["Displacing O, bonded to 6 Mg, in MgO (rock salt structure), as the kick's direction (indexed in cubic axes) changes", "Displacing an atom X, bonded to 6 A, in crystals AX of the rock salt structure, with the kick's direction fixed (about 3° off [1 0 0], 3° from pointing at a bonded neighbour), as the crystal changes"], "method": "Born–Oppenheimer molecular dynamics in r²SCAN, in VASP (plane waves to 400 eV, the PAW files Mg, O_GW_new, the Γ point alone, no spin, and Gaussian smearing of 0.1 eV), in a cell of 184 atoms at the lattice constants of r²SCAN. One atom of the relaxed crystal is given the kick, and our own velocity Verlet integrator moves the atoms on VASP's forces. Friction on the half of the atoms that lie farthest from the kick stands in for the rest of the crystal. A trajectory ends once every atom is back on a site of its own element, though not necessarily its first one, or once the damage has stopped changing. What is left is then relaxed, and counts as damage if an atom is still out of place and the cell lies over 0.5 eV above the perfect one. The kick is raised in strides of 20%, or more while no atom gets far, and the first stride that leaves damage is halved. Where an atom first went over 1.8 bonds and came back, at under two thirds of the threshold, the kicks 9.5% on either side are tried too.", "limits": "The nuclei are classical and start at rest, with no thermal or zero-point motion, which would blur the threshold. The electrons stay in their lowest state without spin, so excited states and doping play no part. The cell as a whole is neutral, though a vacancy and an interstitial in it can take opposite charges. Damage counts as lasting if it's still there at the end, however small the barrier to its healing, so much of it may not survive at room temperature. A stronger kick doesn't always leave more damage, and a narrow window of damage can be missed between the kicks that were tried, or below them.", "tests_of_the_method": "The cell's size, the friction and the rules for ending a trajectory were tested without DFT, on 180 thresholds in eight classical models of Si, diamond, SiC, GaN, CdTe, quartz and MgO, against longer runs in cells of about 4,000 atoms with no friction, and with the damage relaxed in both. Of the thresholds for any damage, 60% were the same and 86% within 20%, but 8% differed by over a factor of 1.5, and those for a vacancy and an interstitial did about as well. In the same models a search in steps of 9.5% found a lower window of damage in a tenth of the cases, a median 30% lower. The PAW files' errors at short range are from two free atoms' energy in r²SCAN, in VASP at 400 eV, less that with all electrons, in PySCF. Of 24 relaxed vacancy–interstitial pairs that were drawn at random (in Al2O3, AlN, GaAs, Ge, MgO, Si3N4, SiC, SiGe, SiO2), and run for 0.5 ps at about 250 K, 24 lasted. ", "lab_check": "In oxides this method missed its check against measurements. It sets r²SCAN's least threshold for a vacancy and an interstitial, over 10 to 16 directions, against one study's least threshold for each atom, as measured by irradiation with electrons: Al in Al2O3, 16.4 against 18 eV (−9%, Radiation Effects 74, 181 (1983)); O in Al2O3, 21.6 against 76 eV (−72%, Radiation Effects 74, 181 (1983)); O in MgO, 19.7 against 49 eV (−60%, J. Chem. Phys. 90, 807 (1989)). Other measurements for O in Al2O3 run from 40 to 90 eV. The median error is 60%, against a pass mark of 25%. Of the 3 pairs whose measured values differ by a factor of 1.5 or more, 3 are in the right order, against a mark of 80%, and the error in their log ratios is 81% of those ratios' size, against a mark of 50%. That is 3 of the 6 atoms that were planned, and the rest were left out for their cost and their little use in chips. Our damage may be among any element and has to last only a picosecond or less, whereas a measurement is put down to one element, and sees only defects that last far longer. The cause of the miss isn't known. These lowest pairs were each run for 0.5 ps at about 280 K and at 890 K. That of O in Al2O3 healed in one of its two runs, but the next lowest, at 23.7 eV, lasted, as did the other two.", "crystal_in_r²SCAN": {"name": "MgO (rock salt structure)", "axes_in_which_directions_are_indexed_Å": {"a": [4.195, 0.0, 0.0], "b": [0.0, 4.195, 0.0], "c": [0.0, 0.0, 4.195]}, "volume_per_atom_Å³": 9.23, "masses_Da": {"Mg": 24.3, "O": 16.0}, "shortest_distance_between_the_supercell's_images_Å": 12.9, "the_struck_atom's_bonds_Å": {"Mg": [2.1, 2.1, 2.1, 2.1, 2.1, 2.1]}, "the_struck_atom's_Bader_charge": -1.66, "mean_Bader_charges": {"Mg": 1.66, "O": -1.66}}, "direction": {"name": "about 3° off [1 0 0], 3° from pointing at a bonded neighbour", "unit_vector": [0.999, 0.048, 0.02], "atoms_near_its_line": [{"element": "Mg", "ahead_Å": 0.1, "aside_Å": 2.1}, {"element": "Mg", "ahead_Å": 2.09, "aside_Å": 0.11}, {"element": "O", "ahead_Å": 2.14, "aside_Å": 2.06}, {"element": "O", "ahead_Å": 2.2, "aside_Å": 1.99}, {"element": "O", "ahead_Å": 4.19, "aside_Å": 0.22}, {"element": "Mg", "ahead_Å": 4.23, "aside_Å": 2.02}, {"element": "Mg", "ahead_Å": 4.29, "aside_Å": 1.89}]}, "threshold_displacement_energy_in_r²SCAN": {"for_any_lasting_damage": {"eV": 102.0, "between_eV": [97.2, 106.0]}, "for_a_vacancy_and_an_interstitial": {"eV": 102.0, "between_eV": [97.2, 106.0]}, "about": "Each is the middle of the two kicks that it lies between. The second needs an empty site: one that is left over when as many sites as possible are each given an atom of their own, within 0.8 of their shortest bond, or 0.65 for an atom of another element that has a nearer site. The second is usually sought up to three times the first, or 153 eV. The first also counts switched bonds and swapped atoms, if they cost over 0.5 eV. Either counts damage among any of the crystal's elements, and not only the struck one."}, "kicks_tried_in_r²SCAN": [{"kick_eV": 11.9, "outcome": "no damage: the crystal healed", "farthest_move_of_the_struck_atom_Å": 0.87, "most_kinetic_energy_of_another_atom_eV": 6.2, "fs": 50, "steps": 28, "drift_in_energy_as_percent_of_the_kick": 1.7}, {"kick_eV": 20.6, "outcome": "no damage: the crystal healed", "farthest_move_of_the_struck_atom_Å": 1.0, "most_kinetic_energy_of_another_atom_eV": 12.4, "fs": 46, "steps": 33, "drift_in_energy_as_percent_of_the_kick": 1.1}, {"kick_eV": 29.7, "outcome": "no damage: the crystal healed", "farthest_move_of_the_struck_atom_Å": 1.1, "most_kinetic_energy_of_another_atom_eV": 19.2, "fs": 48, "steps": 41, "drift_in_energy_as_percent_of_the_kick": 0.3}, {"kick_eV": 42.8, "outcome": "no damage: the crystal healed", "farthest_move_of_the_struck_atom_Å": 1.2, "most_kinetic_energy_of_another_atom_eV": 29.5, "fs": 56, "steps": 59, "drift_in_energy_as_percent_of_the_kick": 0.4}, {"kick_eV": 61.6, "outcome": "no damage: the crystal healed", "farthest_move_of_the_struck_atom_Å": 1.31, "most_kinetic_energy_of_another_atom_eV": 44.3, "fs": 65, "steps": 74, "drift_in_energy_as_percent_of_the_kick": -0.2}, {"kick_eV": 74.0, "outcome": "no damage: the crystal healed", "farthest_move_of_the_struck_atom_Å": 1.37, "most_kinetic_energy_of_another_atom_eV": 54.3, "fs": 94, "steps": 91, "drift_in_energy_as_percent_of_the_kick": -0.3}, {"kick_eV": 88.7, "outcome": "no damage: the crystal healed", "farthest_move_of_the_struck_atom_Å": 1.44, "most_kinetic_energy_of_another_atom_eV": 65.9, "fs": 109, "steps": 103, "drift_in_energy_as_percent_of_the_kick": -0.3}, {"kick_eV": 97.2, "outcome": "no damage: the crystal healed", "farthest_move_of_the_struck_atom_Å": 1.47, "most_kinetic_energy_of_another_atom_eV": 72.6, "fs": 163, "steps": 127, "drift_in_energy_as_percent_of_the_kick": -0.2}, {"kick_eV": 106.0, "outcome": "damage (empty sites: 1 Mg; atoms between sites or sharing one: 1 Mg)", "farthest_move_of_the_struck_atom_Å": 1.51, "most_kinetic_energy_of_another_atom_eV": 79.1, "stored_energy_eV": 9.91, "fs": 313, "steps": 172, "drift_in_energy_as_percent_of_the_kick": -0.7}], "course_of_the_weakest_damaging_kick_in_r²SCAN": {"kick_eV": 106.0, "columns": ["fs", "the struck atom's distance from its site, Å", "its kinetic energy, eV", "the cell's potential energy, eV"], "rows": [[2.52, 0.89, 91.05, 14.59], [3.83, 1.27, 45.85, 53.36], [5.47, 1.5, 3.33, 54.6], [8.35, 1.41, 7.82, 26.28], [12.19, 1.16, 9.75, 27.43], [18.81, 0.84, 8.99, 31.94], [27.57, 0.8, 9.28, 56.61], [42.14, 0.86, 2.86, 57.38], [62.02, 0.37, 2.08, 55.58], [93.27, 0.61, 0.2, 44.61], [138.42, 0.15, 0.15, 39.25], [209.94, 0.15, 0.99, 32.36], [312.77, 0.27, 0.3, 25.09]], "highest_potential_energy": {"eV": 66.24, "as_percent_of_the_kick": 62, "fs": 4.6, "the_struck_atom's_distance_from_its_site_Å": 1.41}, "most_kinetic_energy_of_another_atom": {"element": "Mg", "eV": 79.13, "fs": 7.4}, "closest_approaches_Å": {"Mg–Mg": 1.66, "Mg–O": 0.82, "O–O": 1.72}, "error_of_the_PAW_files_for_two_free_atoms_that_close_as_percent_of_the_kick": {"Mg–Mg": -0.1, "Mg–O": -0.9}}, "what_it_leaves_in_r²SCAN": {"kick_eV": 106.0, "the_struck_atom_ends": "on its own site, 0.1 Å from its start", "empty_sites": [{"element": "Mg", "from_the_struck_atom's_site_Å": 2.1}], "atoms_out_of_place": 1, "those_atoms": [{"atom": "another Mg (number 34)", "moved_Å": 1.81, "nearest_site": "Mg", "from_that_site_Å": 1.79, "from_the_nearest_empty_site_or_its_periodic_image_Å": 5.43, "neighbours_Å": [["O", 1.83], ["O", 1.83], ["O", 1.84], ["O", 1.85], ["Mg", 2.26], ["Mg", 2.27], ["Mg", 2.28], ["Mg", 2.28]]}], "atoms_that_took_a_like_atom's_site": 1, "stored_energy_eV": 9.91, "stored_as_percent_of_the_kick": 9}, "energies_by_method": {"about": "Single points in VASP, without spin, on the r²SCAN structures from the kick of 106.0 eV, each less the perfect cell's energy in the same method. They show how far the methods agree on the energies behind the threshold, and aren't thresholds themselves.", "potential_energy_of_its_highest_frame": {"r²SCAN": {"eV": 66.25}, "PBEsol": {"eV": 64.7, "percent_over_r²SCAN": -2.3}, "RPBE": {"eV": 65.62, "percent_over_r²SCAN": -0.9}, "HSE06": {"eV": 65.83, "percent_over_r²SCAN": -0.6}, "with_other_settings": {"r²SCAN on four k-points": {"eV": 66.25, "percent_over_r²SCAN": 0.0}, "r²SCAN at 900 eV, with the PAW files Mg_pv, O_h_GW": {"eV": 71.76, "percent_over_r²SCAN": 8.3}}, "the_methods_agree_on_its_sign": true}, "energy_stored_in_the_relaxed_damage": {"r²SCAN": {"eV": 9.91}, "PBEsol": {"eV": 9.74, "percent_over_r²SCAN": -1.7}, "RPBE": {"eV": 10.17, "percent_over_r²SCAN": 2.6}, "HSE06": {"eV": 9.76, "percent_over_r²SCAN": -1.5}, "with_other_settings": {"r²SCAN on four k-points": {"eV": 9.91, "percent_over_r²SCAN": 0.0}, "r²SCAN at 900 eV, with the PAW files Mg_pv, O_h_GW": {"eV": 10.07, "percent_over_r²SCAN": 1.6}}, "the_methods_agree_on_its_sign": true}, "spin": "In r²SCAN, a start from parallel moments on the atoms around the damage finds no lower state with spin."}, "projectiles_from_r²SCAN's_threshold_for_any_damage": {"about": "The least energy with which each could hand a free atom of this element 102.0 eV, in one head-on collision. These aren't a real ion's thresholds: it loses energy on its way in and pushes on several atoms at once, but in a compound can hand on more by way of another element's atom.", "ions_eV": {"H": 457.0, "He": 159.0, "B": 106.0, "F": 103.0, "Ar": 125.0, "As": 176.0, "Xe": 263.0}, "electron_keV": 500.0}, "repeats": [{"method": "PBEsol in place of r²SCAN, at its own lattice constants", "about": "Its search began at the main one's two deciding kicks, and has the same steps of 9.5%, so a smaller change may not show. Even two runs of one kick with the same settings can end differently, as tiny differences grow, so a change needn't come from what was altered.", "threshold_for_any_lasting_damage_eV": 93.0, "percent_over_the_main_one": -9, "kicks_that_left_no_damage_eV": [81.0, 88.7], "kicks_that_left_damage_eV": [97.2, 106.0]}], "structures": {"about": "Lengths are in Å, positions are Cartesian, and atoms are counted from 0.", "primitive_cell": {"symbols": ["Mg", "O"], "cell": [[0.0, 2.0975, 2.0975], [2.0975, 0.0, 2.0975], [2.0975, 2.0975, 0.0]], "positions": [[0.0, 0.0, 0.0], [2.0975, 2.0975, 2.0975]]}, "struck_atom_of_the_primitive_cell": 1, "supercell_in_primitive_vectors": [[5, -2, -3], [3, 3, -2], [4, -2, 2]], "struck_atom_of_the_supercell": {"number": 1, "starts_at": [2.098, 2.098, 2.098]}, "supercell_after_the_kick_of_106.0_eV": {"symbols": ["Mg", "O", "Mg", "O", "Mg", "O", "Mg", "O", "Mg", "O", "Mg", "O", "Mg", "O", "Mg", "O", "Mg", "O", "Mg", "O", "Mg", "O", "Mg", "O", "Mg", "O", "Mg", "O", "Mg", "O", "Mg", "O", "Mg", "O", "Mg", "O", "Mg", "O", "Mg", "O", "Mg", "O", "Mg", "O", "Mg", "O", "Mg", "O", "Mg", "O", "Mg", "O", "Mg", "O", "Mg", "O", "Mg", "O", "Mg", "O", "Mg", "O", "Mg", "O", "Mg", "O", "Mg", "O", "Mg", "O", "Mg", "O", "Mg", "O", "Mg", "O", "Mg", "O", "Mg", "O", "Mg", "O", "Mg", "O", "Mg", "O", "Mg", "O", "Mg", "O", "Mg", "O", "Mg", "O", "Mg", "O", "Mg", "O", "Mg", "O", "Mg", "O", "Mg", "O", "Mg", "O", "Mg", "O", "Mg", "O", "Mg", "O", "Mg", "O", "Mg", "O", "Mg", "O", "Mg", "O", "Mg", "O", "Mg", "O", "Mg", "O", "Mg", "O", "Mg", "O", "Mg", "O", "Mg", "O", "Mg", "O", "Mg", "O", "Mg", "O", "Mg", "O", "Mg", "O", "Mg", "O", "Mg", "O", "Mg", "O", "Mg", "O", "Mg", "O", "Mg", "O", "Mg", "O", "Mg", "O", "Mg", "O", "Mg", "O", "Mg", "O", "Mg", "O", "Mg", "O", "Mg", "O", "Mg", "O", "Mg", "O", "Mg", "O", "Mg", "O", "Mg", "O", "Mg", "O"], "cell": [[-10.4877, 4.1951, 6.2926], [2.0975, 2.0975, 12.5853], [0.0, 12.5853, 4.1951]], "positions": [[0.02, 0.01, 0.02], [1.96, 2.1, 2.1], [-0.01, 2.09, 2.09], [2.09, 4.21, 4.2], [0.02, 6.29, 2.07], [2.09, 8.39, 4.2], [-2.1, 2.03, 4.13], [0.0, 4.19, 6.27], [0.02, 4.17, 4.14], [2.13, 6.31, 6.28], [0.02, 2.06, 6.27], [2.13, 4.19, 8.41], [-4.28, 4.21, 4.14], [-2.06, 6.31, 6.23], [-2.11, 6.3, 4.15], [0.02, 8.45, 6.28], [0.0, 8.45, 4.13], [2.09, 10.49, 6.29], [-2.36, 3.93, 6.01], [-0.02, 6.31, 8.41], [0.23, 6.55, 6.02], [2.09, 8.38, 8.39], [0.23, 3.93, 8.66], [2.09, 6.29, 10.49], [-6.31, 4.26, 6.36], [-4.09, 6.31, 8.4], [-4.29, 6.3, 6.35], [-2.07, 8.47, 8.41], [-2.11, 8.42, 6.29], [0.01, 10.5, 8.39], [0.02, 10.52, 6.29], [2.1, 12.59, 8.39], [-4.29, 4.26, 8.4], [-2.08, 6.31, 10.58], [-1.08, 5.24, 7.34], [0.0, 8.39, 10.49], [0.02, 8.45, 8.4], [2.09, 10.49, 10.48], [-2.12, 4.19, 10.53], [0.0, 6.29, 12.6], [0.02, 6.3, 10.55], [2.1, 8.39, 12.58], [0.0, 4.18, 12.61], [2.08, 6.31, 14.68], [-8.31, 6.29, 6.37], [-6.31, 8.54, 8.39], [-6.3, 8.33, 6.35], [-4.19, 10.51, 8.39], [-4.21, 10.48, 6.3], [-2.1, 12.57, 8.38], [-2.1, 12.56, 6.28], [-0.03, 14.69, 8.41], [-8.32, 4.27, 8.39], [-6.31, 6.3, 10.64], [-2.26, 6.6, 8.71], [-4.18, 8.39, 10.49], [-4.32, 8.38, 8.39], [-2.1, 10.5, 10.5], [-2.11, 10.51, 8.39], [0.0, 12.58, 10.49], [0.02, 12.59, 8.38], [2.07, 14.69, 10.52], [-6.3, 4.26, 10.43], [-4.19, 6.29, 12.61], [-4.32, 6.29, 10.49], [-2.1, 8.41, 12.61], [-2.1, 8.47, 10.57], [0.0, 10.49, 12.59], [0.01, 10.5, 10.49], [2.1, 12.57, 12.59], [-4.21, 4.2, 12.58], [-2.1, 6.29, 14.67], [-2.12, 6.3, 12.61], [0.0, 8.4, 14.68], [0.01, 8.4, 12.6], [2.1, 10.5, 14.66], [-2.11, 4.19, 14.68], [-0.02, 6.27, 16.72], [0.0, 6.29, 14.66], [2.12, 8.41, 16.71], [-8.33, 8.32, 8.38], [-6.29, 10.5, 10.5], [-6.29, 10.51, 8.37], [-4.2, 12.57, 10.49], [-4.2, 12.58, 8.38], [-2.11, 14.62, 10.47], [-8.32, 6.29, 10.42], [-6.29, 8.41, 12.61], [-6.3, 8.33, 10.42], [-4.19, 10.49, 12.59], [-4.21, 10.49, 10.48], [-2.09, 12.58, 12.59], [-2.1, 12.56, 10.49], [0.01, 14.62, 12.61], [-6.3, 6.29, 12.61], [-4.19, 8.39, 14.68], [-4.21, 8.39, 12.59], [-2.1, 10.49, 14.69], [-2.1, 10.5, 12.6], [0.0, 12.57, 14.69], [0.01, 12.56, 12.59], [2.09, 14.68, 14.68], [-4.21, 6.29, 14.67], [-2.08, 8.38, 16.77], [-2.1, 8.4, 14.68], [0.01, 10.49, 16.78], [0.0, 10.49, 14.68], [2.1, 12.6, 16.77], [-8.39, 12.59, 8.37], [-6.31, 14.66, 10.47], [-6.3, 14.68, 8.39], [-4.24, 16.77, 10.47], [-8.32, 10.47, 10.41], [-6.28, 12.59, 12.59], [-6.3, 12.58, 10.48], [-4.18, 14.67, 12.58], [-4.27, 14.63, 10.5], [-2.06, 16.72, 12.62], [-8.35, 8.37, 12.57], [-6.29, 10.49, 14.68], [-6.27, 10.48, 12.58], [-4.19, 12.59, 14.68], [-4.2, 12.58, 12.59], [-2.09, 14.68, 14.69], [-2.11, 14.64, 12.6], [0.01, 16.76, 14.75], [-8.33, 6.23, 14.68], [-6.3, 8.39, 16.77], [-6.28, 8.39, 14.69], [-4.19, 10.5, 16.76], [-4.2, 10.49, 14.69], [-2.09, 12.58, 16.78], [-2.11, 12.58, 14.7], [0.0, 14.67, 16.79], [0.0, 14.61, 14.76], [2.09, 16.78, 16.78], [-6.28, 6.3, 16.79], [-4.2, 8.39, 18.73], [-4.2, 8.4, 16.76], [-2.09, 10.48, 18.89], [-2.11, 10.48, 16.79], [0.0, 12.58, 18.88], [0.0, 12.58, 16.79], [2.08, 14.67, 18.88], [-8.38, 14.7, 10.49], [-6.29, 16.65, 12.59], [-8.33, 12.65, 12.59], [-6.29, 14.67, 14.7], [-6.29, 14.68, 12.59], [-4.19, 16.79, 14.68], [-8.36, 10.5, 14.69], [-6.3, 12.58, 16.78], [-6.28, 12.59, 14.69], [-4.19, 14.68, 16.77], [-4.21, 14.69, 14.68], [-2.1, 16.77, 16.79], [-8.32, 8.39, 16.86], [-6.3, 10.49, 18.87], [-6.27, 10.48, 16.8], [-4.19, 12.6, 18.86], [-4.2, 12.58, 16.79], [-2.1, 14.68, 18.88], [-2.11, 14.67, 16.79], [-0.01, 16.77, 18.87], [-8.37, 14.71, 14.68], [-6.29, 16.77, 16.8], [-8.38, 12.59, 16.79], [-6.29, 14.68, 18.87], [-6.29, 14.69, 16.77], [-4.19, 16.77, 18.88], [-8.37, 10.48, 18.9], [-6.3, 12.61, 20.96], [-6.28, 12.58, 18.88], [-4.2, 14.69, 20.97], [-4.2, 14.68, 18.87], [-2.09, 16.78, 20.98], [-8.37, 16.78, 16.77], [-6.29, 18.87, 18.88], [-8.38, 14.68, 18.87], [-6.3, 16.78, 20.97], [-6.28, 16.76, 18.87], [-4.21, 18.86, 20.95], [-8.38, 16.78, 20.97], [-6.3, 18.88, 23.07]]}}, "run_times": ["r²SCAN relaxation of the crystal's own cell in VASP (2 atoms): 17 s on 16 vCPUs (AMD EPYC).", "r²SCAN relaxation in VASP (184 atoms): 409 s on 32 vCPUs (AMD EPYC).", "a leg of a r²SCAN trajectory in VASP, 15 runs (184 atoms): 335 to 3,684 s each on 32 vCPUs (AMD EPYC, Intel Xeon).", "r²SCAN relaxation after a trajectory, in VASP (184 atoms): 910 s on 32 vCPUs (AMD EPYC).", "single points in VASP (r²SCAN, PBEsol, RPBE), 3 runs (184 atoms): 186 to 461 s each on 32 vCPUs (AMD EPYC, Intel Xeon).", "single point in VASP (r²SCAN), 7 runs (184 atoms): 231 to 528 s each on 32 vCPUs (AMD EPYC, Intel Xeon).", "single points in VASP (r²SCAN, HSE06), 3 runs (184 atoms): 754 to 1,170 s each on 32 vCPUs (AMD EPYC).", "r²SCAN single point in VASP, with Bader's charges by critic2 (184 atoms): 137 s on 32 vCPUs (AMD EPYC).", "PBEsol relaxation of the crystal's own cell in VASP (2 atoms): 9 s on 16 vCPUs (AMD EPYC).", "PBEsol relaxation in VASP (184 atoms): 137 s on 32 vCPUs (AMD EPYC).", "a leg of a PBEsol trajectory in VASP, 6 runs (184 atoms): 999 to 3,637 s each on 32 vCPUs (AMD EPYC, Intel Xeon).", "PBEsol relaxation after a trajectory, in VASP, 2 runs (184 atoms): 332 to 350 s each on 32 vCPUs (AMD EPYC, Intel Xeon)."]}